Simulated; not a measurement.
{"material": "amorphous SiO₂/largely crystalline HfO₂ with an oxide layer of 75% Po and 25% Dy", "family": "dipole layers between amorphous silica and largely crystalline hafnia", "design": {"dopant": "Dy", "codopant": "Po", "share": 75}, "added_cations_1e14_per_cm2": {"Dy": 1.81, "Po": 5.44}, "method": "Learned potentials made this structure. NEP89 quenched the two films, and PET-MAD relaxed them, and then, with every mass set to 25 u, melted the middle of the stack at 5000 K, held it at 3200 K for 4.5 ps, cooled it to 1400 K in 9 ps and then to 100 K, and relaxed it. r²SCAN in our DFT code at 500 eV (PAW, Γ point, dipole correction) then relaxed it for up to 12 steps, towards 0.12 eV/Å. Atoms tagged 0 stayed where the potentials put them, and those tagged 2 moved as one body. The undoped stacks' and crystalline oxides' values were calculated beforehand in our DFT code, with the same PAW files. A threshold shift is the vacuum step of a blank, which is the same stack with a layer of HfO₂, less this stack's. The learned potential is poor for open 4f shells, so it melted Y in place of Dy, and only the DFT relaxation tells the two apart. There Dy is trivalent, with its 4f electrons held in the core, so their levels are left out of the gap.", "check_against_measurements": "This method missed its check: for six elements, differences between mean shifts were 0.32 V off, where 0.25 was allowed and predicting no change gives 0.44. That supports a large change's direction, and not its size. The other quantities are unchecked. Measured with Dy alone, in other stacks: about −0.25 V from a 1 nm cap, of which an unknown share reached the interface (Van Elshocht et al., Journal of Vacuum Science and Technology B 27, 209, 2009). No measured shift was compared for Po.", "limits": "There is no silicon channel, gate metal or fixed charge, and the layer was put at the interface by hand. The potentials have no explicit long-range electrostatics. PET-MAD's energies favour large dipoles more than r²SCAN's do, so it probably exaggerates differences between layers. The slab's free faces can set its gap. The melt's height is fixed by an assumed volume for each oxide, which the added thickness mostly repeats.", "note": "This is one small glass. Its step scatters from glass to glass by 0.6 to 1.2 V, depending on the layer, so only the mean of many is a prediction. A state's shares are as our DFT code divides it among the atoms, and another division would give other shares.", "caution": "Some of these results are doubtful; see the notes after them.", "zero_of_the_shifts": "The blank only adds HfO₂ to HfO₂, which should shift nothing, yet its vacuum step lies 0.26 ± 0.05 V from that of the stack with no layer, for an unknown cause. So the zero of these shifts is unsure by about that much, and those from the blank were mostly more negative than the measured ones.", "threshold_shift_of_all_cells_V": {"mean": -0.756, "standard_error": 0.068, "cells": 127, "mean_from_the_stack_with_no_layer": -0.495}, "r2SCAN": {"vacuum_step_hafnia_less_silica_eV": 0.218, "slab_gap_eV": 2.267, "highest_filled_state_shares": {"O": 0.95, "Si": 0.0, "Hf": 0.05, "Dy": 0.0, "Po": 0.0}, "lowest_empty_state_shares": {"O": 0.43, "Si": 0.02, "Hf": 0.01, "Dy": 0.0, "Po": 0.53}, "threshold_shift_V": -0.765, "largest_force_left_eV_per_angstrom": 0.265, "dopants": {"Dy": {"effective_coordination_number": 5.57, "oxygen_bond_angstrom": 2.263, "share_of_its_oxygens_on_Si": 0.2, "share_of_its_oxygens_on_Hf": 0.6}, "Po": {"effective_coordination_number": 3.94, "oxygen_bond_angstrom": 2.091, "share_of_its_oxygens_on_Si": 0.36, "share_of_its_oxygens_on_Hf": 0.5}}, "Si_O_Si_bridges": 42, "oxygens_on_one_Si": 12, "O_O_bonds": 0}, "structure_from_the_learned_potentials": {"cell_angstrom": [10.5, 10.5, 30.0], "elements": "O O Si Si O O O O O Si O O O Si Si Si O O Si O Si O O Si O Si O Si O O O O O O O Si Si O Si O Si Si Si O O O Si Si O Si O O O O Si O O Si O O O O O O Si O O O O O Si O Hf O O O O Hf Hf Hf O O O O O Hf O Hf O Hf O O O O Hf Hf O O Hf O O O Hf Hf Hf O O O O Hf O O Hf O O Hf Hf O O O O O O O O Hf O Hf O O O O Hf O O O Hf Hf O Hf O O Hf O Dy O O Po O Po Po O Po O Po O O O O O O O Dy O O O Po", "tags": "01011100010100111110101100111011011000000010000101000001101110110101001122121222111121212111222212121112122211222112112212211112111212212221121211111111111111111111111", "positions_angstrom": [[4.548, 9.423, 6.514], [9.51, 3.709, 9.75], [1.286, 8.733, 9.123], [8.724, 5.623, 13.774], [2.558, 9.871, 12.554], [3.897, 1.156, 11.096], [8.358, 1.677, 8.684], [8.595, 7.397, 7.978], [8.01, 4.345, 7.789], [4.012, 6.472, 10.452], [7.079, 8.586, 6.024], [1.464, 1.647, 11.381], [4.397, 6.359, 8.901], [4.321, 5.8, 7.404], [2.94, 8.32, 12.432], [2.725, 0.975, 12.226], [8.968, 8.703, 10.299], [9.609, 6.974, 14.193], [8.736, 4.694, 10.827], [0.946, 1.65, 8.666], [9.336, 7.416, 9.414], [2.76, 8.645, 8.436], [6.004, 1.367, 9.929], [5.699, 4.433, 11.462], [8.089, 6.135, 5.798], [7.242, 4.876, 6.445], [3.966, 7.781, 13.529], [4.533, 2.084, 9.955], [3.066, 1.713, 13.574], [6.336, 0.711, 5.542], [3.551, 7.946, 10.938], [9.371, 4.952, 12.34], [6.229, 2.314, 7.582], [2.787, 5.429, 10.804], [6.981, 8.977, 19.022], [0.662, 1.818, 7.055], [0.393, 9.435, 6.448], [3.767, 2.085, 8.516], [6.037, 2.273, 5.984], [2.039, 2.406, 6.48], [8.977, 3.139, 8.253], [6.831, 1.205, 8.582], [0.695, 0.885, 10.167], [0.237, 0.528, 6.149], [6.647, 10.227, 7.961], [4.456, 2.57, 5.843], [3.451, 2.866, 7.099], [8.96, 9.839, 11.464], [1.895, 8.942, 6.006], [9.575, 3.781, 16.249], [9.952, 2.892, 6.97], [6.951, 3.549, 5.472], [3.434, 4.455, 7.381], [9.718, 8.455, 5.855], [8.378, 7.651, 6.39], [4.791, 3.62, 10.374], [7.185, 5.995, 13.631], [3.227, 8.516, 6.862], [9.699, 0.631, 10.774], [7.425, 10.193, 11.818], [5.606, 7.744, 15.551], [3.613, 6.975, 6.534], [7.241, 4.124, 11.066], [5.303, 3.862, 12.897], [6.135, 9.835, 6.464], [8.739, 6.152, 10.178], [0.512, 7.299, 9.3], [1.593, 7.364, 12.628], [0.296, 9.447, 8.061], [5.799, 5.492, 6.838], [9.346, 8.648, 14.328], [1.353, 9.873, 10.239], [1.605, 0.11, 22.998], [5.44, 8.864, 22.519], [1.342, 7.199, 20.934], [0.237, 0.114, 24.471], [1.381, 3.577, 20.913], [9.442, 1.86, 24.098], [1.604, 7.11, 22.997], [9.442, 8.859, 24.101], [8.26, 3.597, 17.23], [6.769, 1.8, 18.809], [1.733, 8.35, 18.296], [8.137, 7.415, 17.278], [5.485, 7.113, 24.477], [7.929, 3.556, 19.291], [8.297, 0.11, 24.526], [5.319, 5.377, 20.234], [2.717, 1.86, 22.714], [3.416, 7.1, 18.231], [5.623, 2.496, 15.006], [6.841, 0.166, 20.89], [0.238, 7.113, 24.471], [8.297, 3.611, 24.525], [4.189, 8.859, 24.102], [6.854, 7.11, 23.003], [2.067, 0.387, 16.341], [0.19, 5.366, 22.514], [0.675, 1.802, 20.146], [7.965, 1.861, 22.715], [2.052, 5.37, 18.941], [6.488, 7.071, 20.888], [0.222, 0.403, 16.684], [1.604, 3.61, 22.997], [5.31, 8.834, 20.243], [8.296, 7.11, 24.528], [5.485, 0.112, 24.476], [7.966, 5.361, 22.714], [10.324, 9.289, 15.446], [5.401, 1.689, 20.376], [7.968, 8.86, 22.715], [5.486, 3.612, 24.477], [4.189, 5.36, 24.103], [5.712, 0.155, 16.503], [2.451, 6.47, 16.502], [4.19, 1.859, 24.104], [8.335, 0.129, 19.312], [6.891, 5.315, 18.984], [0.19, 8.865, 22.514], [5.439, 5.365, 22.52], [4.079, 7.144, 20.218], [0.237, 3.612, 24.469], [3.044, 3.611, 24.525], [4.476, 5.369, 18.298], [4.325, 0.067, 20.138], [0.654, 5.388, 20.357], [6.588, 3.59, 20.869], [6.854, 0.109, 23.004], [4.861, 8.429, 18.075], [9.175, 1.961, 19.91], [0.192, 4.786, 16.843], [3.045, 0.11, 24.526], [6.59, 8.909, 16.905], [0.19, 1.865, 22.512], [2.718, 8.861, 22.711], [1.479, 0.092, 20.862], [9.441, 5.36, 24.099], [6.853, 3.611, 23.003], [5.438, 1.866, 22.519], [3.031, 3.779, 18.249], [9.342, 4.728, 19.978], [3.044, 7.11, 24.524], [0.753, 8.909, 20.01], [2.717, 5.361, 22.713], [7.291, 1.649, 16.349], [2.827, 4.734, 13.961], [7.808, 8.858, 14.839], [8.244, 7.073, 19.26], [0.044, 0.154, 18.703], [0.506, 6.893, 16.822], [6.071, 8.1, 13.66], [10.017, 2.214, 16.097], [6.522, 1.235, 12.96], [10.375, 6.803, 18.84], [1.649, 5.328, 12.489], [5.328, 6.01, 11.294], [7.972, 1.246, 14.286], [3.592, 3.27, 16.342], [5.354, 10.257, 13.768], [4.227, 3.294, 19.806], [8.32, 10.444, 17.296], [9.276, 8.981, 20.102], [3.888, 0.935, 15.436], [9.63, 9.258, 12.832], [9.054, 4.442, 14.843], [1.597, 2.427, 18.533], [4.726, 4.349, 14.889]]}, "structure_after_r2SCAN": {"cell_angstrom": [10.5, 10.5, 30.0], "elements": "O O Si Si O O O O O Si O O O Si Si Si O O Si O Si O O Si O Si O Si O O O O O O O Si Si O Si O Si Si Si O O O Si Si O Si O O O O Si O O Si O O O O O O Si O O O O O Si O Hf O O O O Hf Hf Hf O O O O O Hf O Hf O Hf O O O O Hf Hf O O Hf O O O Hf Hf Hf O O O O Hf O O Hf O O Hf Hf O O O O O O O O Hf O Hf O O O O Hf O O O Hf Hf O Hf O O Hf O Dy O O Po O Po Po O Po O Po O O O O O O O Dy O O O Po", "tags": "01011100010100111110101100111011011000000010000101000001101110110101001122121222111121212111222212121112122211222112112212211112111212212221121211111111111111111111111", "positions_angstrom": [[4.548, 9.423, 6.514], [9.573, 3.732, 9.688], [1.286, 8.733, 9.123], [8.879, 5.54, 13.659], [2.641, 9.889, 12.546], [3.92, 1.134, 11.041], [8.358, 1.677, 8.684], [8.595, 7.397, 7.978], [8.01, 4.345, 7.789], [4.016, 6.459, 10.453], [7.079, 8.586, 6.024], [1.524, 1.652, 11.403], [4.397, 6.359, 8.901], [4.321, 5.8, 7.404], [3.059, 8.348, 12.439], [2.812, 0.992, 12.229], [9.001, 8.762, 10.183], [9.814, 6.87, 13.999], [8.784, 4.696, 10.754], [0.946, 1.65, 8.666], [9.35, 7.423, 9.395], [2.76, 8.645, 8.436], [6.027, 1.389, 9.931], [5.759, 4.426, 11.404], [8.089, 6.135, 5.798], [7.242, 4.876, 6.445], [4.177, 7.834, 13.45], [4.549, 2.093, 9.94], [3.275, 1.722, 13.543], [6.336, 0.711, 5.542], [3.571, 7.947, 10.914], [9.485, 4.87, 12.219], [6.229, 2.314, 7.582], [2.781, 5.44, 10.839], [7.479, 8.872, 18.751], [0.662, 1.818, 7.055], [0.393, 9.435, 6.448], [3.767, 2.085, 8.516], [6.037, 2.273, 5.984], [2.039, 2.406, 6.48], [8.977, 3.139, 8.253], [6.831, 1.205, 8.582], [0.751, 0.904, 10.178], [0.237, 0.528, 6.149], [6.647, 10.227, 7.961], [4.456, 2.57, 5.843], [3.451, 2.866, 7.099], [9.044, 9.844, 11.386], [1.895, 8.942, 6.006], [10.033, 3.661, 15.968], [9.952, 2.892, 6.97], [6.951, 3.549, 5.472], [3.434, 4.455, 7.381], [9.718, 8.455, 5.855], [8.378, 7.651, 6.39], [4.807, 3.632, 10.338], [7.346, 5.944, 13.527], [3.227, 8.516, 6.862], [9.747, 0.681, 10.758], [7.509, 10.155, 11.743], [5.882, 7.651, 15.401], [3.613, 6.975, 6.534], [7.287, 4.124, 10.948], [5.479, 3.806, 12.84], [6.135, 9.835, 6.464], [8.735, 6.188, 10.186], [0.512, 7.299, 9.3], [1.752, 7.375, 12.742], [0.296, 9.447, 8.061], [5.799, 5.492, 6.838], [9.592, 8.539, 14.15], [1.373, 9.876, 10.235], [2.191, -0.06, 22.714], [6.026, 8.694, 22.234], [1.871, 7.029, 20.64], [0.823, -0.056, 24.186], [1.936, 3.418, 20.59], [10.028, 1.689, 23.814], [2.19, 6.94, 22.712], [10.028, 8.688, 23.816], [8.814, 3.43, 17.041], [7.273, 1.662, 18.54], [2.242, 8.148, 18.062], [8.541, 7.308, 16.964], [6.071, 6.943, 24.193], [8.47, 3.381, 19.069], [8.883, -0.061, 24.242], [5.867, 5.183, 19.976], [3.303, 1.69, 22.43], [3.933, 6.903, 18.0], [5.972, 2.462, 14.895], [7.409, 0.028, 20.621], [0.824, 6.943, 24.187], [8.883, 3.44, 24.241], [4.775, 8.688, 23.818], [7.44, 6.94, 22.719], [2.407, 0.092, 16.079], [0.776, 5.196, 22.229], [1.181, 1.62, 19.905], [8.551, 1.69, 22.43], [2.517, 5.223, 18.644], [7.072, 6.907, 20.582], [0.574, 0.272, 16.419], [2.191, 3.44, 22.713], [5.843, 8.652, 20.009], [8.882, 6.939, 24.243], [6.071, -0.058, 24.191], [8.552, 5.191, 22.43], [10.638, 9.141, 15.21], [5.943, 1.513, 20.135], [8.554, 8.689, 22.43], [6.072, 3.442, 24.193], [4.775, 5.189, 23.819], [6.107, 0.065, 16.347], [3.008, 6.322, 16.239], [4.776, 1.689, 23.82], [8.85, -0.041, 19.047], [7.405, 5.126, 18.693], [0.776, 8.694, 22.23], [6.025, 5.195, 22.235], [4.627, 6.919, 19.981], [0.823, 3.441, 24.185], [3.63, 3.441, 24.241], [4.968, 5.151, 18.006], [4.879, -0.107, 19.891], [1.141, 5.231, 20.104], [7.136, 3.422, 20.609], [7.44, -0.061, 22.719], [5.356, 8.255, 17.89], [9.694, 1.791, 19.671], [0.7, 4.688, 16.406], [3.631, -0.06, 24.241], [7.016, 8.804, 16.683], [0.776, 1.695, 22.228], [3.304, 8.69, 22.426], [2.014, -0.083, 20.57], [10.027, 5.19, 23.815], [7.439, 3.44, 22.719], [6.024, 1.695, 22.235], [3.475, 3.592, 18.134], [9.83, 4.594, 19.762], [3.63, 6.94, 24.24], [1.238, 8.742, 19.772], [3.303, 5.19, 22.428], [7.67, 1.575, 16.171], [3.153, 4.782, 13.818], [8.058, 8.803, 14.634], [8.714, 6.898, 18.936], [0.502, -0.03, 18.441], [1.088, 6.776, 16.593], [6.257, 8.071, 13.524], [10.496, 2.111, 15.742], [6.708, 1.222, 12.888], [10.84, 6.588, 18.519], [1.767, 5.353, 12.575], [5.35, 5.999, 11.275], [8.254, 1.177, 14.064], [3.878, 3.11, 16.176], [5.56, 10.234, 13.665], [4.757, 3.137, 19.625], [8.793, 10.371, 17.009], [9.764, 8.774, 19.816], [4.215, 0.837, 15.351], [9.8, 9.174, 12.654], [9.282, 4.338, 14.668], [2.074, 2.194, 18.251], [4.951, 4.274, 14.837]]}, "notes_on_the_results": {"known_limit": "Where our DFT code holds a lanthanide's 4f shell in the core, it uses pslibrary's PAW files with an added f projector. That projector was set by agreement with VASP, so a repeat in VASP isn't wholly independent. "}, "run_times": ["melt and quench of 2 cells with the learned potential PET-MAD, 64 runs (167 atoms): 2,096 to 4,806 s each on 4 vCPUs (AMD EPYC, Intel Xeon).", "r²SCAN relaxation in our DFT code, 128 runs (167 atoms): 538 to 2,374 s each on 16 vCPUs (AMD EPYC, Intel Xeon).", "HSE06 single point in our DFT code, 4 runs (167 atoms): 766 to 1,958 s each on 16 vCPUs (AMD EPYC, Intel Xeon)."]}